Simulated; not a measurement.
{"formula": "Lu2Si2O7", "space_group": "C2/m", "property": "point defect", "of": {"defect": "interstitial H"}, "method": {"name": "r²SCAN supercell at one k-point, searched from several starting structures in PBEsol, corrected for its size, and set against HSE06's band edges, with the energies of the states that are stable or nearly so from a larger supercell of 132 atoms", "program": "VASP 6.6.1, with our DFT code for the band edges and the permittivity, and pydefect 0.10.1 for the correction", "known_error": "Hydrogen's levels were 0.07 eV from measured ones on average in eight semiconductors, though in wide gaps it came out deep where a shallow state is also seen; formation energies were 0.5 eV off for Schottky and Frenkel pairs, nearly all in halides, and a like calculation of neutral oxygen vacancies was 0.8 eV off; those tests had no larger supercell."}, "notes": ["Charges from +1 to −1 were calculated, in a supercell of 66 atoms whose images lie 9.5 Å apart. There, at one mean-value k-point, away from Γ, VASP relaxed 21 defect structures with PBEsol, and then, with r²SCAN, the best at each charge that the defect held. A relaxation stops, often at its first step in the second functional, once it is predicted to gain under 4 meV more in the first or 8 meV in the second, and that gain is counted. One that runs out of steps may have up to 50 meV left. The size correction (after Kumagai and Oba) uses a static permittivity of 7.8 to 9.3 by axis.", "Only its likeliest places were calculated, so a lower one may have been missed. Only the nearest neighbours are listed, so longer bonds may be left out. HSE06 often makes so wide a gap too narrow, by a few tenths of an eV or, in the widest, by over 2 eV, so levels may lie further from one edge or both than is given, and one just inside the true gap may be missed. The edges' error also passes into the formation energies of charged states, and of those with a shallow or localised carrier.", "The remaining notes are on the crystal's structure and ground state.", "The gap in r²SCAN is typically 20 to 30% too narrow, by our tests."], "values": {"host_band_gap_eV": 6.54, "stable_charges": [1, -1], "transition_levels": [{"charges": "+1/-1", "above_valence_band_eV": 4.21, "below_conduction_band_eV": 2.33}], "formation_energy_with_fermi_level_at_valence_band_top_eV": {"+1": -2.01, "0": 3.17, "-1": 6.41}, "formation_energy_with_fermi_level_in_mid_gap_eV": 1.26, "growth_for_these_energies": {"favours_the_defect": "most", "chemical_potentials_from_elements_at_0_K_eV": {"H": -0.71}, "in_equilibrium_with": ["H₂ gas at 1000 K and 1 bar"]}}, "structure": {"cell": {"a": 6.758, "b": 8.831, "c": 4.727, "beta": 102.09}, "sites": [["Lu", "4g", 0, 0.3076, 0], ["Si", "4i", 0.22, 0, 0.4113], ["O", "2c", 0, 0, 0.5], ["O", "4i", 0.3846, 0, 0.7153], ["O", "8j", 0.2362, 0.1515, 0.2197]], "relaxed_in": "r²SCAN", "starting_structure": "a measured one from the Crystallography Open Database"}, "ground_state": {"method": "r²SCAN", "program": "our DFT code", "energy_above_hull_meV_per_atom": 0, "magnetic_order": "none"}, "notes_on_the_results": {"notes": ["Aligned by the mean electrostatic potential, HSE06's valence-band top lies 0.88 eV below r²SCAN's, and its conduction-band bottom 0.34 eV above r²SCAN's, whose gap is 5.31 eV with the supercell's settings. Unless it is said below, a deep level stays put while those edges move, so its depth changes by that edge's shift.", "With r²SCAN, VASP also relaxed the states that are stable or nearly so in a larger supercell, of 132 atoms whose images lie 12.6 Å apart, and corrected them likewise. That changed their energies by −0.02 eV at +1, −0.01 eV at 0 and −0.08 eV at −1. The results include those changes, while the structures and any other state's energy are the first cell's. Counting from the valence-band top, the first cell alone gave (+1/−1) at 4.24 eV.", "The level (+1/−1) takes more than one electron at once (negative U), and there the charge 0 lies 0.97 eV higher.", "At a charge of +1, it has 1 O at 1.07 Å. At a charge of −1, it has 2 Lu at 2.16 Å and 5 O at 2.49 to 2.54 Å.", "H₂ is taken as no richer than at 1000 K and 1 bar, and all else is at 0 K. Steam and hydrogen's other gaseous compounds are counted only as solids at 0 K, so in a crystal that hydrogen reduces easily the true formation energy is higher. With the Fermi level less than 2.01 eV above the valence-band top, or less than 0.13 eV below the conduction-band bottom, its energy is below zero, so it would form until it had pushed the Fermi level back."]}, "run_times": {"this_property": ["Our DFT code, r²SCAN single point (11 atoms, 75 k-points): 6 s on 4 vCPUs (Intel Xeon 6975P-C).", "Our DFT code, HSE06 single point with band energies (11 atoms, 36 k-points, bands at 4 k-points): 41 s on 16 vCPUs (AMD EPYC).", "Our DFT code, r²SCAN single point with band energies (11 atoms, 144 k-points, bands at 4 k-points): 12 s on 4 vCPUs (AMD EPYC).", "Our DFT code, r²SCAN DFPT Γ-point phonons, permittivity and Born charges with their ground state (11 atoms, 75 k-points, further k-points of its own for the field's response): 27 s on 16 vCPUs (AMD EPYC).", "pydefect, finite-size charge corrections, 23 runs: 2 to 3 s each on 4 vCPUs, summing to 54 s.", "Its runs, timed or not, include those on the perfect crystal, and any on an element, but not those behind its hull of competing phases."]}}